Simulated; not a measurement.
{"formula": "Pd12Pt3Cu", "space_group": "P4/mmm", "property": "magnetocrystalline anisotropy and orbital moments", "method": {"name": "r²SCAN with spin–orbit coupling, in the projected form, by second variation, summed by tetrahedra, without the spins' canting", "program": "dft", "known_error": "On 20 ferromagnetic metals in our tests, given their measured structures and orders, it had the measured easy direction for 16 and the anisotropy constant within a factor of two for 10, but another order can reverse its sign. r²SCAN has no unique form for spins that can tilt. On 60 random magnets with small cells, in the DFT code but with smearing, older PAW data and coarser k-meshes, the spin–orbit part in its multicollinear form, which we trust less, differed from the projected form's by a median of 21%, and had the other sign for 6."}, "notes": ["The anisotropy is for 0 K, and includes the dipolar energy. We haven't tested the orbital moments against measurements.", "An element's sites are numbered as they come in the structure.", "The remaining notes are on the crystal's structure and ground state.", "The magnetic orders were compared without spin–orbit coupling, which is strong on Pt, and can change which is lowest."], "caution": "Some of these results are doubtful; see the notes after them.", "structure": {"cell": {"a": 3.897, "c": 15.604}, "sites": [["Pd", "1a", 0, 0, 0], ["Pd", "1b", 0, 0, 0.5], ["Pd", "2g", 0, 0, 0.2536], ["Pd", "4i", 0, 0.5, 0.1266], ["Pd", "4i", 0, 0.5, 0.3797], ["Pt", "1c", 0.5, 0.5, 0], ["Pt", "2h", 0.5, 0.5, 0.2522], ["Cu", "1d", 0.5, 0.5, 0.5]], "relaxed_in": "r²SCAN", "starting_structure": "a calculated one from the Alexandria database"}, "values": {"anisotropy_constant_MJ_per_m3": -0.063, "anisotropy_energy_meV_per_magnetic_atom": -0.0063, "easy_plane_at_right_angles_to": "c", "direction_is_clear_of_the_k_point_error": false, "spin_magnetisation_T": 0.25, "orbital_moments_μB": {"spins along c": {"Pd1": -0.003, "Pd2": 0.025, "Pd3": 0.001, "Pd4": 0.027, "Pd5": 0.03, "Pt1": 0.164, "Pt2": 0.137, "Cu": 0.01}, "spins along a": {"Pd1": 0.026, "Pd2": 0.036, "Pd3": 0.018, "Pd4": 0.008, "Pd5": 0.022, "Pt1": 0.154, "Pt2": 0.182, "Cu": 0.009}}}, "ground_state": {"method": "r²SCAN", "program": "dft", "energy_above_hull_meV_per_atom": 15, "magnetic_order": "ferromagnetic"}, "notes_on_the_results": {"notes": ["Spin–orbit coupling is added to the collinear state by second variation. In r²SCAN the spin moments within atomic spheres are Pd1 0.33, Pd2 0.33, Pd3 0.29, Pd4 0.38, Pd5 0.33, Pt1 0.41, Pt2 0.39, Cu 0.04 μB. The magnetic atoms are taken to be those of Pd1, Pd2, Pd3, Pd4, Pd5, Pt1 and Pt2.", "The spins come out lying in the plane at right angles to c. Along c they cost 0.0063 meV per magnetic atom more, so K = −0.063 MJ/m³, to within about 0.126 from the k-points and how they are summed. Within the plane, a is easier than [110] by 0.0151 meV per magnetic atom. K is too near its error, so which direction is easier isn't settled.", "In meV per magnetic atom, the energy along a less that along c is made of −0.0071 from spin–orbit coupling in second variation with smearing, +0.0008 from removing the smearing and +0.0000 from the dipolar fields between the atoms (without a sample's shape). Half the change in each element's spin–orbit energy is Pd −0.0891, Pt +0.0944, Cu −0.0008. That splits what two elements cause together equally between them, and would add up to the first part if second order were exact.", "Orbital moments are means over a site's atoms, projected on orthogonalised (Löwdin) atomic orbitals, in second variation, and positive where parallel to the atom's spin.", "The anisotropy field 2|K|/M would be 0.64 T, but no field, magnetic hardness or energy product is given as a value, since K's sign isn't settled.", "The elements' parts nearly cancel, so second variation may be far off a self-consistent result.", "The dipolar part is summed over the spin density of the run without spin–orbit coupling. It leaves out each atom's field on itself, taking an atom to be all the points that lie nearest to it.", "In its projected form, r²SCAN sees the spin density only along the direction that is being tested, so a tilt of the spins away from that direction has no exchange field. Symmetry lets the spins cant when they lie along some of these directions. The projected form leaves out the energy of that canting, which can exceed the whole anisotropy, and reverse its sign.", "By the DFT code's own check, second variation's spin–orbit part may be off even in sign, through terms of higher order in the coupling or too coarse a k-mesh.", "The finest k-mesh has 5,400 points. The directions' energies are summed on it by tetrahedra, which have no smearing but converge more slowly with the k-mesh. The density, the spin and orbital moments and the elements' shares have a Gaussian smearing of 0.1 eV. The PAW data and the cutoff, of 627 eV, are the defaults of the DFT code.", "The remaining notes are on the crystal's structure and ground state.", "DFT often gives a metal weak moments that the real one lacks, so this one's may not be real.", "Spin–orbit coupling takes the ground state's largest spin moment from 0.41 to 0.26 μB."]}, "run_times": {"this_property": ["r²SCAN single point (16 atoms, 200 k-points, spin-polarised): 76 s on 8 vCPUs (Intel Xeon).", "NumPy and SciPy, dipolar sum over the spin density: 12 s on 8 vCPUs (Intel Xeon).", "r²SCAN single point with force-theorem magnetic anisotropy, continued from the converged state, 2 runs (16 atoms, 200 k-points, spin-polarised): 10 min (1,600-point k-mesh for the non-self-consistent bands) and 19 min (5,400-point k-mesh for the non-self-consistent bands) on 8 vCPUs (Intel Xeon).", "Together these used 4.1 vCPU-hours."]}}